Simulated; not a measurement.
{"formula": "K2TlBr3", "space_group": "Immm", "property": "refractive index and optical absorption", "method": {"name": "r²SCAN+rVV10 by independent particles, moved to HSE06's gap, without excitons, local fields, phonons or spin–orbit coupling", "program": "dft", "known_error": "In our tests on 54 crystals with direct gaps over 1.2 eV, it missed the refractive index measured below the gap by 3% on average, while Abbe numbers were about a quarter too high, and absorption near the edge was often only half the measured."}, "notes": ["If p, d or f levels of Tl form a band edge, spin–orbit coupling mixes them, which can shrink the spread between polarisations.", "The onsets share the error of HSE06's gap. In our tests on ten halides of Tl or Pb, HSE06 without spin–orbit coupling missed the measured gap by 0.3 eV on average, either way.", "In our tests on five halides of Tl or Pb, HSE06's gap with the coupling was 0.4 to 1.0 eV narrower than the measured one.", "Coordinates of k are in the reciprocal axes of the conventional cell.", "The remaining notes are on the crystal's structure and ground state.", "Without spin–orbit coupling, the gap in r²SCAN+rVV10 of a halide of Tl or Pb is typically about 10% too narrow.", "With spin–orbit coupling a gap in r²SCAN+rVV10 is usually too narrow, so it needn't be nearer the real one than the gap without."], "caution": "Some of these results are doubtful; see the notes after them.", "values": {"refractive_index_at_long_wavelengths": 1.82, "electronic_permittivity": 3.3, "refractive_index_at_589_nm": 1.87, "refractive_index_at_589_nm_by_polarisation": {"along a": 1.85, "along b": 1.91, "along c": 1.86}, "birefringence_at_long_wavelengths": 0.042, "birefringence_at_589_nm": 0.059, "abbe_number": 21, "onset_of_direct_absorption_at_1_per_μm_eV": 4.47, "onset_above_band_gap_eV": 0.03, "onset_of_direct_absorption_at_10_per_μm_eV": 4.49, "direct_absorption_at_589_nm_per_μm": 0, "efficiency_of_an_ideal_solar_cell_0.5_μm_thick_by_direct_absorption_percent": 0.0}, "structure": {"cell": {"a": 4.626, "b": 6.557, "c": 13.975}, "sites": [["K", "4i", 0, 0, 0.3349], ["Tl", "2a", 0, 0, 0], ["Br", "2d", 0.5, 0, 0.5], ["Br", "4j", 0.5, 0, 0.1705]], "relaxed_in": "r²SCAN+rVV10", "starting_structure": "a calculated one from the Alexandria database"}, "ground_state": {"method": "r²SCAN+rVV10", "program": "dft", "energy_above_hull_meV_per_atom": 11, "magnetic_order": "none"}, "notes_on_the_results": {"notes": ["Every transition is moved up by 0.46 eV, which makes the least direct gap 4.47 eV, as in HSE06. The band gap in HSE06 is 4.44 eV, and without phonons nothing is absorbed between the two.", "The transition across r²SCAN+rVV10's least direct gap, at the zone-boundary point k = (0, 0.5, 0.5), is allowed: its Kane energy 2|p|²/m is 3.84 eV, as a mean over polarisations (0.00 along a, 12 along b and 0.00 along c).", "Some polarisation reaches 1 per μm at 4.47 eV, and at 4.59 eV all of them do, a spread of 0.12 eV. By axis, it is first reached at 4.54 eV along a, 4.47 eV along b and 4.59 eV along c.", "Up to 11 eV, the mean ε₂, smoothed by 0.1 eV, has peaks of 2.4 at 4.7 eV, 5.3 at 6.2 eV and 4.0 at 9.2 eV.", "Spin–orbit coupling, which is left out, narrows the least direct gap by 0.47 eV, and may move the onsets by as much."]}, "run_times": {"this_property": ["HSE06 single point with band energies (6 atoms, 32 k-points, bands at 4 k-points): 11 s on 16 vCPUs (Intel Xeon).", "r²SCAN+rVV10 single point with independent-particle optics (6 atoms, 72 k-points, 63 bands, k·p interpolation between the k-points): 40 s on 4 vCPUs (Intel Xeon).", "r²SCAN+rVV10 single point with independent-particle optics (6 atoms, 72 k-points, 1 k-point for the optics, 18 empty bands): 26 s on 4 vCPUs (Intel Xeon).", "Together these used 7.3 vCPU-minutes."]}}